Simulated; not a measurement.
{"formula": "Rb2Ti4H3F21", "space_group": "P-1", "property": "electric field gradients and quadrupole couplings", "method": {"name": "r²SCAN", "program": "dft", "known_error": "In our tests on 74 crystals, 83 quadrupole couplings of various elements lay typically 10% from the measured ones, and within 25% four times in five, though small ones can be far off."}, "notes": ["The gradients are for atoms at rest. Vzz is the tensor's principal value of largest size. A coupling is the size of eQVzz/h, for the isotope's tabulated quadrupole moment Q (Stone, IAEA, INDC(NDS)-0833, 2021). A site's number counts its element's sites in the structure's order.", "Our tests had no ²H.", "The remaining notes are on the crystal's structure and ground state.", "The gap of a halide in r²SCAN is typically 25 to 35% too narrow, by our tests."], "caution": "The crystal's structure or ground state is in some doubt; see the notes after the results.", "values": {"sites": {"Rb1": {"Vzz_1e21_V_per_m2": 2.28, "asymmetry": 0.26, "isotope": "87Rb", "quadrupole_coupling_size_MHz": 7.36, "highest_NQR_line_MHz": 3.72}, "Rb2": {"Vzz_1e21_V_per_m2": 2.49, "asymmetry": 0.44, "isotope": "87Rb", "quadrupole_coupling_size_MHz": 8.03, "highest_NQR_line_MHz": 4.14}, "Ti1": {"Vzz_1e21_V_per_m2": 2.59, "asymmetry": 0.28, "Vzz_axis": "at 53° to its shortest bond (to F)", "isotope": "49Ti", "quadrupole_coupling_size_MHz": 15.4, "highest_NQR_line_MHz": 3.28}, "Ti2": {"Vzz_1e21_V_per_m2": 1.7, "asymmetry": 0.65, "Vzz_axis": "at 69° to its shortest bond (to F)", "isotope": "49Ti", "quadrupole_coupling_size_MHz": 10.1, "highest_NQR_line_MHz": 2.08}, "Ti3": {"Vzz_1e21_V_per_m2": 1.52, "asymmetry": 0.68, "Vzz_axis": "at 69° to its shortest bond (to F)", "isotope": "49Ti", "quadrupole_coupling_size_MHz": 9.06, "highest_NQR_line_MHz": 1.85}, "Ti4": {"Vzz_1e21_V_per_m2": 1.67, "asymmetry": 0.23, "Vzz_axis": "at 48° to its shortest bond (to F)", "isotope": "49Ti", "quadrupole_coupling_size_MHz": 9.98, "highest_NQR_line_MHz": 2.13}, "H1": {"Vzz_1e21_V_per_m2": 3.91, "asymmetry": 0.01, "isotope": "2H", "quadrupole_coupling_size_MHz": 0.27, "highest_NQR_line_MHz": 0.203}, "H2": {"Vzz_1e21_V_per_m2": 3.58, "asymmetry": 0.01, "isotope": "2H", "quadrupole_coupling_size_MHz": 0.247, "highest_NQR_line_MHz": 0.186}, "H3": {"Vzz_1e21_V_per_m2": 3.54, "asymmetry": 0.01, "isotope": "2H", "quadrupole_coupling_size_MHz": 0.244, "highest_NQR_line_MHz": 0.184}, "F1": {"Vzz_1e21_V_per_m2": 4.68, "asymmetry": 0.22}, "F2": {"Vzz_1e21_V_per_m2": 4.81, "asymmetry": 0.25}, "F3": {"Vzz_1e21_V_per_m2": 4.3, "asymmetry": 0.17}, "F4": {"Vzz_1e21_V_per_m2": 4.53, "asymmetry": 0.21}, "F5": {"Vzz_1e21_V_per_m2": 4.61, "asymmetry": 0.19}, "F6": {"Vzz_1e21_V_per_m2": 5.64, "asymmetry": 0.31}, "F7": {"Vzz_1e21_V_per_m2": 22.7, "asymmetry": 0.03}, "F8": {"Vzz_1e21_V_per_m2": 9.54, "asymmetry": 0.09}, "F9": {"Vzz_1e21_V_per_m2": 4.73, "asymmetry": 0.14}, "F10": {"Vzz_1e21_V_per_m2": 4.5, "asymmetry": 0.09}, "F11": {"Vzz_1e21_V_per_m2": 9.47, "asymmetry": 0.1}, "F12": {"Vzz_1e21_V_per_m2": 9.23, "asymmetry": 0.05}, "F13": {"Vzz_1e21_V_per_m2": 21.7, "asymmetry": 0.04}, "F14": {"Vzz_1e21_V_per_m2": 7.11, "asymmetry": 0.18}, "F15": {"Vzz_1e21_V_per_m2": 9.56, "asymmetry": 0.04}, "F16": {"Vzz_1e21_V_per_m2": 4.5, "asymmetry": 0.03}, "F17": {"Vzz_1e21_V_per_m2": 21.3, "asymmetry": 0.02}, "F18": {"Vzz_1e21_V_per_m2": 5.9, "asymmetry": 0.34}, "F19": {"Vzz_1e21_V_per_m2": 4.49, "asymmetry": 0.25}, "F20": {"Vzz_1e21_V_per_m2": 9.41, "asymmetry": 0.01}, "F21": {"Vzz_1e21_V_per_m2": 9.42, "asymmetry": 0.04}}}, "structure": {"cell": {"a": 10.182, "b": 10.404, "c": 10.501, "alpha": 89.9, "beta": 66.77, "gamma": 63.43}, "sites": [["Rb", "2i", 0.085, 0.1617, 0.358], ["Rb", "2i", 0.3248, 0.0817, 0.8944], ["Ti", "2i", 0.2006, 0.4015, 0.6067], ["Ti", "2i", 0.2163, 0.692, 0.8356], ["Ti", "2i", 0.3203, 0.5767, 0.2779], ["Ti", "2i", 0.3385, 0.8626, 0.5092], ["H", "2i", 0.1422, 0.4734, 1.0252], ["H", "2i", 0.3474, 0.8146, 0.1142], ["H", "2i", 0.3474, 0.2674, 0.1606], ["F", "2i", -0.0026, 0.5337, 0.6424], ["F", "2i", 0.0075, 0.8218, 0.8767], ["F", "2i", 0.1067, 0.6907, 0.3386], ["F", "2i", 0.1224, 0.979, 0.5651], ["F", "2i", 0.1643, 0.3073, 0.7462], ["F", "2i", 0.1695, 0.6145, 0.9903], ["F", "2i", 0.1411, 0.384, 0.0376], ["F", "2i", 0.2003, 0.5469, 0.7303], ["F", "2i", 0.2385, 0.2704, 0.4702], ["F", "2i", 0.2625, 0.8177, 0.8982], ["F", "2i", 0.2769, 0.507, 0.4545], ["F", "2i", 0.2822, 0.7444, 0.6475], ["F", "2i", 0.33, 0.9126, 0.1205], ["F", "2i", 0.3415, 0.4174, 0.1849], ["F", "2i", 0.3238, 0.7292, 0.3835], ["F", "2i", 0.3593, 0.9592, 0.6325], ["F", "2i", 0.3609, 0.1712, 0.1452], ["F", "2i", 0.3805, 0.6528, 0.1224], ["F", "2i", 0.4003, 0.9436, 0.3621], ["F", "2i", 0.4387, 0.297, 0.558], ["F", "2i", 0.4474, 0.5395, 0.7594]], "relaxed_in": "r²SCAN", "starting_structure": "a calculated one from the Materials Project"}, "ground_state": {"method": "r²SCAN", "program": "dft", "energy_above_hull_meV_per_atom": 0, "magnetic_order": "none"}, "notes_on_the_results": {"notes": ["The remaining notes are on the crystal's structure and ground state.", "The crystal's relaxation moved far from the starting structure."]}, "run_times": {"this_property": ["r²SCAN single point with electric field gradients (60 atoms, 48 k-points): 42 s on 16 vCPUs (AMD EPYC)."]}}